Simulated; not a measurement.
{"formula": "EuYbCd2Sn2", "space_group": "P3m1", "property": "band gap", "method": {"name": "HSE06, without phonons or spin–orbit coupling", "program": "dft", "known_error": "In our tests HSE06 closed several narrow gaps, of up to 0.3 eV, and an optical one of 0.75 eV. A zero can also be false where the real crystal has a lower symmetry."}, "notes": ["The remaining notes are on the crystal's structure and ground state.", "r²SCAN puts Eu's filled 4f levels too high, which narrows the gap of a compound of divalent Eu or closes it, and its volume can be 5% too small. r²SCAN binds trivalent Yb too weakly, by about 0.6 eV for each Yb atom beyond its usual error, and divalent YbCl₂ by 0.4, in our tests against measurement. It also puts Yb's filled 4f levels too high, which narrows the gap of a compound of divalent Yb or closes it.", "r²SCAN can choose the wrong magnetic order in a metal."], "caution": "The crystal's structure or ground state is in some doubt; see the notes after the results.", "structure": {"cell": {"a": 4.889, "c": 7.735}, "sites": [["Eu", "1a", 0, 0, 0], ["Yb", "1a", 0, 0, 0.4992], ["Cd", "1b", "1/3", "2/3", 0.3068], ["Cd", "1c", "2/3", "1/3", 0.7924], ["Sn", "1b", "1/3", "2/3", 0.7058], ["Sn", "1c", "2/3", "1/3", 0.2159]], "relaxed_in": "r²SCAN", "starting_structure": "a calculated one from the Open Quantum Materials Database"}, "values": {"band_gap_eV": 0.0}, "ground_state": {"method": "r²SCAN", "program": "dft", "energy_above_hull_meV_per_atom": 2, "band_gap_eV": 0.0, "band_gap_with_spin_orbit_eV": 0.0, "magnetic_order": "antiferromagnetic"}, "notes_on_the_results": {"notes": ["The remaining notes are on the crystal's structure and ground state.", "Spin–orbit coupling takes the ground state's density of states at the Fermi level from 0.24 to 0.93 per eV per atom. So large a change may come from a sharp peak, and is then unreliable."]}, "run_times": {"this_property": ["HSE06 single point (12 atoms, 72 k-points, spin-polarised): 6.7 min on 16 vCPUs (Intel Xeon).", "HSE06 single point (12 atoms, 72 k-points, spin-polarised): 4.3 min on 32 vCPUs (Intel Xeon).", "PBEsol+U single point, 2 runs (12 atoms, 9 k-points, spin-polarised): 16 to 17 s each on 4 vCPUs (Intel Xeon).", "PBEsol+U search for the lowest filling of the orbitals (12 atoms, 9 k-points, spin-polarised, light settings): 31 s on 4 vCPUs (Intel Xeon).", "Together these used 4.1 vCPU-hours."]}}